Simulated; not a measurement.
{"formula": "SiP", "space_group": "R-3m", "property": "surface energy and band edges", "of": {"face": "(0 0 0 1)", "termination": "P, with Si at 0.99 Å beneath it as cut"}, "method": {"name": "r²SCAN+rVV10 on a slab, with HSE06 for the band edges that are marked so", "program": "dft", "known_error": "In our tests on ten faces, ionisation energies were on average 0.4 eV off in HSE06 and 0.8 in r²SCAN, and up to 1.1 and 1.7 too low (MgO), and seven faces' affinities 0.3 and 0.4 eV off on average, and up to 0.9 and 1.2; the surface energy is untested."}, "notes": ["Layers, chains or molecules can stay where the learned potential left them, with forces under the limit, so the outer atoms' moves are unsure.", "The cut breaks no bond between nearest neighbours.", "The slab is bare and stoichiometric. A learned potential (PET-OMat) chose its cut and starting positions, from which r²SCAN+rVV10 relaxed it, with its middle held. A reconstruction may have been missed."], "caution": "The crystal's structure or ground state is in some doubt; see the notes after the results.", "values": {"surface_energy_J_per_m2": 0.15, "cleavage_energy_meV_per_A2": 18.6, "ionisation_energy_eV": 5.05, "electron_affinity_eV": 4.36, "ionisation_energy_hse06_eV": 5.27, "electron_affinity_hse06_eV": 4.17, "gap_at_face_eV": 0.69, "tensile_surface_stress_averaged_over_directions_N_per_m": 0.1, "outer_atoms_move_out_from_slab_middle_A": {"P": 0.0}}, "structure": {"cell": {"a": 3.527, "c": 22.805}, "sites": [["Si", "6c", 0, 0, 0.0512], ["P", "6c", 0, 0, 0.2388]], "relaxed_in": "r²SCAN+rVV10", "starting_structure": "a calculated one from the Alexandria database", "slab": {"atoms": 12, "thickness_A": 22.8, "surface_cell": {"a": 3.53, "b": 3.53, "gamma": 120.0}}}, "ground_state": {"method": "r²SCAN+rVV10", "program": "dft", "energy_above_hull_meV_per_atom": 0, "magnetic_order": "none"}, "notes_on_the_results": {"notes": ["The remaining notes are on the crystal's structure and ground state.", "At its size, the gap in r²SCAN+rVV10 is typically 20 to 40% too narrow, by our tests, and can be under half the real one."]}, "run_times": {"this_property": ["The learned potential PET-OMat, first guess at the structure, which DFT may not use (4 atoms): 9 s on 4 vCPUs (AMD EPYC).", "The learned potential PET-OMat, screening and relaxations of candidate slabs (at most 128 atoms, 12 faces): 2.8 min on 16 vCPUs (AMD EPYC).", "r²SCAN+rVV10 relaxation in a fixed cell (8 atoms, 49 k-points, cell with vacuum, 2 steps): 6 s on 4 vCPUs (AMD EPYC).", "r²SCAN+rVV10 relaxation in a fixed cell (12 atoms, 49 k-points, cell with vacuum, 2 steps): 8 s on 16 vCPUs (Intel Xeon).", "r²SCAN+rVV10 single point, 4 runs: from 4 s (8 atoms, 25 k-points, cell with vacuum) to 6 s (12 atoms, 64 k-points, cell with vacuum) on 4 vCPUs (AMD EPYC), summing to 20 s.", "r²SCAN+rVV10 single point with band energies, 2 runs: 5 s (4 atoms, 256 k-points, bands at 1 k-point) and 8 s (12 atoms, 64 k-points, bands at 19 k-points, cell with vacuum) on 4 vCPUs.", "HSE06 single point with band energies (4 atoms, 256 k-points, bands at 2 k-points): 9 s on 16 vCPUs (AMD EPYC).", "HSE06 single point (8 atoms, 25 k-points, cell with vacuum): 5 s on 16 vCPUs (AMD EPYC).", "Together these used 54 vCPU-minutes."]}}